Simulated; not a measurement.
{"material": "amorphous Al₀.₈Y₀.₂O₁.₅ on GaAs", "family": "amorphous insulators on silicon, germanium and other cubic channels", "design": {"channel": "GaAs", "host": "Al", "guest": "Y", "share": 0.2, "nitrogen": 0}, "what": "one cell of amorphous Al₀.₈Y₀.₂O₁.₅", "formula": "Al37Y9O69", "method": "Quenched from the melt with the learned potential PET-MAD, which also gave the vibrations, and relaxed with its cell in r²SCAN (our DFT code). The gap with vibrations is from one snapshot, so its difference from the gap at rest is noisy. A gap is at Γ. It passes over one filled level for every 20 anions, and up to as many empty ones that are spread over fewer than ten atoms. Our DFT code is version 0.2.0, and VASP is version 6.6.1, in our patched build r10. PET-MAD gives forces in two ways, as the gradient of its energy and by a quicker direct prediction, which needn't agree with it. This cell was quenched with the gradient, and the glasses in the method's own check against measurements with the direct forces. The optical permittivity is from r²SCAN in VASP.", "check_against_measurements": {"summary": "This method failed its check, against internal photoemission from one group on 12 channels and photoemission from seven groups on silicon. Between channels, a change in the insulator's conduction edge over the channel's valence edge was 0.68 eV off (root mean square), where 0.5 was allowed and predicting no change gives 0.70. A change of insulator was 0.69 eV off for electrons, against 0.64, and 0.87 for holes, against 0.92. Without silica, both were about twice as far off as predicting no change. Against internal photoemission, the conduction edges of insulators other than silica lay 0.5 eV too low on silicon, on average, and 0.5 eV too high on germanium. Barriers for holes were 0.7 eV too high on average, and Al₂O₃'s and HfO₂'s on silicon 0.9 to 2.3 eV too high. Nine of the alloy channels weren't compared, SiGe among them. The channel's gap, which the barrier for electrons subtracts, is unchecked, as are the density, the permittivity and the bonds.", "properties": {}}, "caveats": ["By our own rule, a cell is partly crystallised if its cations' strongest Bragg peak is over half a perfect crystal's. Glassy ones have 0.15 to 0.4 of it, and some lie between.", "The hybrid's gaps of these glasses can miss those of real films by about 2 eV either way. Silica's is 9.9 eV against a measured 8.9 (Afanas'ev and Stesmans, 2000)."], "quench_ps": 13.8, "partly_crystallised": false, "density_g_cm3": 3.559, "optical_permittivity_zz": 3.006, "gap_ev": {"r2scan": 4.407, "hse06": 5.433, "dielectric_dependent_pbe0": 6.976, "dielectric_dependent_pbe0_with_vibrations": 6.705}, "cations": {"Al": {"anions_around": 4.378, "median_bond_angstrom": 1.786}, "Y": {"anions_around": 7.333, "median_bond_angstrom": 2.353}}, "largest_force_left_ev_angstrom": 0.025, "structure_from_learned_potential": {"lattice_angstrom": [[11.066, 0.0, 0.0], [0.0, 11.066, 0.0], [0.0, 0.0, 11.066]], "sites_fractional": [["O", 0.3622, 0.4169, 0.4953], ["Al", 0.4797, 0.7028, 0.6483], ["O", 0.5574, 0.1857, 0.4517], ["O", 0.5482, 0.4205, 0.8709], ["Al", 0.8984, 0.4555, 0.195], ["O", 0.5156, 0.665, 0.9447], ["Y", 0.7424, 0.2213, 0.0736], ["Y", 0.1656, 0.4195, 0.4629], ["Al", 0.5467, 0.0604, 0.0352], ["O", 0.9962, 0.2791, 0.6456], ["O", 0.7903, 0.2367, 0.5111], ["Al", 0.8485, 0.5431, 0.7737], ["O", 0.845, 0.1361, 0.2807], ["Al", 0.4703, 0.3177, 0.9625], ["O", 0.9798, 0.9545, 0.0957], ["Y", 0.7785, 0.9484, 0.2128], ["Al", 0.5377, 0.9773, 0.7183], ["Al", 0.0744, 0.3707, 0.7512], ["O", 0.2117, 0.3529, 0.107], ["Al", 0.3348, 0.8831, 0.0843], ["O", 0.5092, 0.6121, 0.5105], ["O", 0.2395, 0.0859, 0.7007], ["O", 0.4512, 0.7974, 0.1547], ["O", 0.1225, 0.6091, 0.1225], ["O", 0.9219, 0.8861, 0.3339], ["Al", 0.0023, 0.7806, 0.7616], ["O", 0.8042, 0.8464, 0.8415], ["O", 0.323, 0.1898, 0.4685], ["Al", 0.0196, 0.0088, 0.949], ["O", 0.6746, 0.0565, 0.7474], ["O", 0.2436, 0.6122, 0.5319], ["Al", 0.2499, 0.7758, 0.4868], ["O", 0.3689, 0.7369, 0.3753], ["O", 0.972, 0.4838, 0.5084], ["O", 0.987, 0.368, 0.2937], ["O", 0.1041, 0.7687, 0.4077], ["O", 0.1859, 0.4366, 0.6697], ["Al", 0.4852, 0.8249, 0.3097], ["Al", 0.3605, 0.1469, 0.7921], ["O", 0.6481, 0.8025, 0.2937], ["O", 0.5832, 0.3749, 0.5806], ["Al", 0.6565, 0.3154, 0.4477], ["Al", 0.9413, 0.3435, 0.9522], ["O", 0.5558, 0.3601, 0.3307], ["Al", 0.1193, 0.0247, 0.1552], ["Al", 0.3709, 0.5699, 0.4342], ["Y", 0.4474, 0.1874, 0.2748], ["O", 0.1431, 0.7244, 0.7175], ["O", 0.6063, 0.1121, 0.1806], ["O", 0.0818, 0.2815, 0.8832], ["O", 0.36, 0.5657, 0.0718], ["Al", 0.0624, 0.5767, 0.9707], ["O", 0.907, 0.0756, 0.8585], ["O", 0.3555, 0.805, 0.6101], ["Al", 0.3378, 0.6364, 0.9205], ["Al", 0.4372, 0.2902, 0.5494], ["O", 0.5794, 0.8308, 0.6836], ["O", 0.7195, 0.9905, 0.469], ["O", 0.9629, 0.8816, 0.6225], ["O", 0.753, 0.6596, 0.5027], ["Al", 0.5991, 0.4272, 0.1996], ["Al", 0.2389, 0.5007, 0.1576], ["O", 0.1492, 0.09, 0.0092], ["Al", 0.6014, 0.5689, 0.8555], ["Al", 0.303, 0.0538, 0.5467], ["O", 0.7486, 0.4477, 0.4442], ["O", 0.1984, 0.5602, 0.8856], ["O", 0.374, 0.633, 0.7599], ["O", 0.2718, 0.5102, 0.3115], ["Y", 0.6527, 0.2793, 0.7583], ["O", 0.46, 0.0177, 0.5854], ["Y", 0.2671, 0.871, 0.7751], ["O", 0.6016, 0.5872, 0.1854], ["Al", 0.1916, 0.2475, 0.9953], ["Al", 0.0272, 0.9058, 0.465], ["O", 0.4291, 0.0051, 0.8303], ["Y", 0.0483, 0.7665, 0.221], ["O", 0.9542, 0.4754, 0.048], ["O", 0.893, 0.6746, 0.7044], ["O", 0.9776, 0.4704, 0.8311], ["Al", 0.4868, 0.6554, 0.0981], ["O", 0.5686, 0.1914, 0.9423], ["Al", 0.8254, 0.7304, 0.9505], ["Al", 0.6442, 0.5325, 0.5615], ["O", 0.7856, 0.4326, 0.6786], ["Al", 0.7268, 0.6826, 0.2264], ["O", 0.7, 0.0042, 0.0075], ["Al", 0.7679, 0.9982, 0.8631], ["O", 0.7949, 0.3048, 0.9016], ["O", 0.9412, 0.238, 0.0812], ["O", 0.4528, 0.2324, 0.6999], ["O", 0.7559, 0.5929, 0.8992], ["Al", 0.9812, 0.2199, 0.2367], ["O", 0.474, 0.9783, 0.3483], ["O", 0.3315, 0.247, 0.9148], ["Al", 0.8351, 0.0999, 0.4395], ["O", 0.7967, 0.7597, 0.105], ["O", 0.1103, 0.1357, 0.2594], ["O", 0.9823, 0.7096, 0.9257], ["O", 0.7513, 0.394, 0.1705], ["Y", 0.7683, 0.809, 0.623], ["O", 0.2031, 0.8928, 0.1743], ["O", 0.8623, 0.5988, 0.2763], ["Al", 0.2268, 0.5893, 0.6991], ["O", 0.3049, 0.7944, 0.9545], ["O", 0.6149, 0.6072, 0.704], ["Al", 0.8573, 0.5641, 0.4358], ["O", 0.4009, 0.0278, 0.0834], ["O", 0.1931, 0.9431, 0.5102], ["O", 0.0765, 0.9213, 0.8284], ["Al", 0.8798, 0.3622, 0.5659], ["O", 0.9786, 0.0651, 0.4918], ["Y", 0.0281, 0.076, 0.6815], ["Al", 0.5652, 0.0292, 0.4662], ["O", 0.496, 0.3423, 0.1145]]}, "structure_after_r2scan": {"lattice_angstrom": [[10.954, -0.112, 0.005], [-0.112, 11.154, -0.05], [0.005, -0.05, 11.085]], "sites_fractional": [["O", 0.3598, 0.4153, 0.493], ["Al", 0.4797, 0.7023, 0.6482], ["O", 0.5588, 0.1856, 0.4488], ["O", 0.5478, 0.4197, 0.8702], ["Al", 0.9002, 0.4556, 0.1959], ["O", 0.5174, 0.6643, 0.9458], ["Y", 0.7443, 0.2205, 0.0748], ["Y", 0.1621, 0.422, 0.4609], ["Al", 0.5452, 0.0632, 0.0372], ["O", 0.9923, 0.2801, 0.6465], ["O", 0.7918, 0.2388, 0.5077], ["Al", 0.8491, 0.5432, 0.7759], ["O", 0.8514, 0.1364, 0.2803], ["Al", 0.4695, 0.3175, 0.963], ["O", 0.977, 0.9562, 0.0962], ["Y", 0.7824, 0.9475, 0.2145], ["Al", 0.5379, 0.9771, 0.7154], ["Al", 0.0737, 0.3717, 0.7514], ["O", 0.2066, 0.3554, 0.1038], ["Al", 0.3346, 0.88, 0.0847], ["O", 0.5091, 0.6108, 0.5116], ["O", 0.238, 0.0844, 0.6974], ["O", 0.4502, 0.7951, 0.1549], ["O", 0.1232, 0.6106, 0.1229], ["O", 0.9258, 0.8876, 0.3339], ["Al", 0.0033, 0.7803, 0.7625], ["O", 0.802, 0.8459, 0.8455], ["O", 0.3247, 0.1865, 0.4671], ["Al", 0.018, 0.0062, 0.9493], ["O", 0.6759, 0.0565, 0.7482], ["O", 0.2433, 0.6104, 0.5316], ["Al", 0.2492, 0.7723, 0.4869], ["O", 0.3697, 0.7341, 0.376], ["O", 0.9727, 0.4865, 0.512], ["O", 0.9913, 0.3709, 0.2938], ["O", 0.0998, 0.7636, 0.4108], ["O", 0.1854, 0.4375, 0.6688], ["Al", 0.4854, 0.824, 0.3095], ["Al", 0.3595, 0.146, 0.7907], ["O", 0.649, 0.801, 0.2947], ["O", 0.5823, 0.3748, 0.5793], ["Al", 0.6568, 0.3155, 0.4461], ["Al", 0.9418, 0.3453, 0.9524], ["O", 0.555, 0.3612, 0.3312], ["Al", 0.1203, 0.0248, 0.1543], ["Al", 0.3709, 0.5685, 0.4338], ["Y", 0.4445, 0.1888, 0.276], ["O", 0.1426, 0.7235, 0.7155], ["O", 0.6038, 0.119, 0.1811], ["O", 0.0805, 0.282, 0.881], ["O", 0.3587, 0.5666, 0.0705], ["Al", 0.0617, 0.579, 0.9712], ["O", 0.9068, 0.0736, 0.8602], ["O", 0.3555, 0.8028, 0.6105], ["Al", 0.3387, 0.6373, 0.9203], ["Al", 0.4345, 0.2917, 0.5491], ["O", 0.5793, 0.831, 0.6843], ["O", 0.7211, 0.9936, 0.464], ["O", 0.9634, 0.8815, 0.624], ["O", 0.7541, 0.6595, 0.5016], ["Al", 0.5978, 0.4265, 0.1997], ["Al", 0.2371, 0.5012, 0.1565], ["O", 0.1477, 0.0909, 0.0083], ["Al", 0.6004, 0.5683, 0.855], ["Al", 0.3045, 0.0521, 0.5446], ["O", 0.7501, 0.4484, 0.4466], ["O", 0.197, 0.5626, 0.8844], ["O", 0.3753, 0.6325, 0.7596], ["O", 0.2709, 0.51, 0.3102], ["Y", 0.6524, 0.2787, 0.7587], ["O", 0.4624, 0.0166, 0.5823], ["Y", 0.2681, 0.8703, 0.7749], ["O", 0.6018, 0.5857, 0.1864], ["Al", 0.1889, 0.2478, 0.9938], ["Al", 0.029, 0.9052, 0.4666], ["O", 0.4275, 0.0062, 0.8258], ["Y", 0.0477, 0.7645, 0.2229], ["O", 0.9533, 0.4769, 0.0484], ["O", 0.8918, 0.6744, 0.7063], ["O", 0.9778, 0.4708, 0.832], ["Al", 0.4883, 0.6545, 0.099], ["O", 0.5667, 0.1925, 0.9435], ["Al", 0.825, 0.731, 0.9525], ["Al", 0.6436, 0.5318, 0.5619], ["O", 0.7841, 0.4329, 0.6808], ["Al", 0.7284, 0.6818, 0.2298], ["O", 0.6969, 0.0052, 0.0095], ["Al", 0.7652, 0.9968, 0.8653], ["O", 0.7951, 0.3025, 0.9019], ["O", 0.9443, 0.243, 0.0818], ["O", 0.4513, 0.2322, 0.6981], ["O", 0.7559, 0.5923, 0.9006], ["Al", 0.9877, 0.2233, 0.235], ["O", 0.474, 0.9761, 0.3455], ["O", 0.33, 0.2454, 0.9136], ["Al", 0.8393, 0.1028, 0.4388], ["O", 0.7988, 0.7582, 0.1081], ["O", 0.1159, 0.1386, 0.2562], ["O", 0.9827, 0.7101, 0.9264], ["O", 0.7512, 0.3933, 0.1727], ["Y", 0.7687, 0.8055, 0.6255], ["O", 0.201, 0.8928, 0.1733], ["O", 0.8647, 0.5986, 0.2775], ["Al", 0.2254, 0.5894, 0.6995], ["O", 0.3056, 0.7937, 0.9531], ["O", 0.6163, 0.6084, 0.7042], ["Al", 0.8599, 0.5655, 0.4374], ["O", 0.3989, 0.0246, 0.0816], ["O", 0.1967, 0.9388, 0.5047], ["O", 0.0768, 0.9204, 0.8292], ["Al", 0.8784, 0.3646, 0.5672], ["O", 0.981, 0.0644, 0.4951], ["Y", 0.0259, 0.0777, 0.685], ["Al", 0.5666, 0.031, 0.4617], ["O", 0.4906, 0.3444, 0.1148]]}, "run_times": ["r²SCAN and HSE06 on the channel's crystal in our DFT code (8 atoms): 46 s on 16 vCPUs (Intel Xeon).", "melt and quench of the insulator on the channel with PET-MAD, 10 runs (250 atoms): 612 to 1,715 s each on 16 vCPUs (AMD EPYC, Intel Xeon).", "r²SCAN relaxation of the stack in our DFT code, 10 runs (250 atoms): 239 to 473 s each on 16 vCPUs (AMD EPYC, Intel Xeon).", "melt, quench and vibrations of the glass with PET-MAD, on its energy's gradient, 6 runs (115 atoms): 5,129 to 5,191 s each on 4 vCPUs (AMD EPYC).", "r²SCAN relaxation of the glass in our DFT code, 6 runs (115 atoms): 86 to 581 s each on 16 vCPUs (AMD EPYC, Intel Xeon).", "levels of the glass in our DFT code, once with HSE06 and twice with dielectric-dependent PBE0, 6 runs (115 atoms): 126 to 533 s each on 16 vCPUs (AMD EPYC, Intel Xeon)."]}